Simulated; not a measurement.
{"formula": "LiIn", "space_group": "Fd-3m", "property": "the elastic constants, and the bulk, shear and Young's moduli", "method": {"name": "small strains, starting from the crystal as relaxed in r²SCAN+D4", "program": "our DFT code", "run_in": "r²SCAN+D4", "as_run": ["Our DFT code strained the relaxed crystal, in r²SCAN+D4."], "in_general": "The cell is strained slightly along each independent direction, its atoms are relaxed, and the elastic constants are read from the stresses, in the ground state's own method and magnetic order. The moduli are Hill's means for a dense polycrystal at 0 K. They say how a perfect crystal gives at first, and nothing of when it yields or breaks. Our DFT code, VASP or ABINIT gives the forces and stresses, and our own scripts fit the constants to them. Outside our DFT code they also relax the atoms, and they correct VASP's stress for its cutoff."}, "notes": ["Our DFT code strained the relaxed crystal, in r²SCAN+D4."], "caution": "Some of these results are doubtful; see the notes after them.", "values": {"bulk_modulus_in_GPa": 41, "shear_modulus_in_GPa": 21, "Young's_modulus_in_GPa": 53}, "structure": {"origin_choice": 2, "cell": {"a": 6.802}, "sites": [["Li", "8a", 0.125, 0.125, 0.125], ["In", "8b", 0.375, 0.375, 0.375]], "relaxed_in": "r²SCAN+D4", "starting_structure": "a measured one from the Crystallography Open Database"}, "notes_on_the_results": {"notes": ["Elastic constants in GPa (atoms relaxed under strains of about 2%): C₁₁ = 51.1, C₁₂ = 35.6, C₄₄ = 39.1.", "A polycrystal, by Hill's mean: bulk modulus 40.8 GPa, shear modulus 20.7 GPa, Young's modulus 53.1 GPa, Poisson's ratio 0.28. The crystal is so anisotropic that the mean is only a rough guide, since Reuss's and Voigt's bounds put the shear modulus between 14.9 and 26.5 GPa.", "A scan of these strained cells with the program dftd4 found no sharp step in D4."]}, "run_times": {"this_calculation": ["Our DFT code, r²SCAN+D4 relaxation in a fixed cell for the elastic constants, 2 runs (4 atoms, 15×15×15 k-mesh, 3 steps): 25 to 28 s each on 16 vCPUs (Intel Xeon).", "Our DFT code, r²SCAN+D4 relaxation in a fixed cell for the elastic constants (4 atoms, 15×15×15 k-mesh, 1 step): 7 s on 4 vCPUs (Intel Xeon).", "dftd4, D4 dispersion coefficients under strain (4 atoms): 1 s on 4 vCPUs (AMD EPYC).", "Together these used 15 vCPU-minutes."]}}